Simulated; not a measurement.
{"formula": "LaZrF7", "space_group": "P2_1", "property": "Pockels effect", "method": {"name": "r²SCAN perturbation theory for χ⁽²⁾, the Raman tensors, the Born charges and the vibrations at Γ, in a clamped cell at 0 K and at low optical frequency", "program": "The DFT code, with our own scripts for combining those by Veithen, Gonze and Ghosez's formula", "known_error": "In our tests on ten bulk crystals with gaps over 1.5 eV in r²SCAN, a main entry was typically 16% from the measured one and 0.6 to 1.3 times it, but three or four times off against films of AlN and GaN, and other entries were rougher."}, "notes": ["r is in Voigt's notation, with x along a, y along b and z normal to both. Symmetry gives the entries that aren't listed, and all change sign in the inverted crystal.", "Each largest value is over all polarisations of the light and directions of the field. The field's sense, which isn't given, is the one that makes r positive, and its parts' signs follow that.", "A field E changes the refractive index n by −n³rE/2.", "The electrons' and the ions' parts are given for the six largest entries only.", "The remaining notes are on the crystal's structure and ground state.", "The gap of a halide in r²SCAN is typically 25 to 35% too narrow, by our tests."], "caution": "Some of these results are doubtful; see the notes after them.", "structure": {"cell": {"a": 6.36, "b": 5.91, "c": 8.548, "beta": 102.51}, "sites": [["La", "2a", 0.1581, 0, 0.1877], ["Zr", "2a", 0.3103, 0.0101, 0.7234], ["F", "2a", 0.0711, 0.7832, 0.7127], ["F", "2a", 0.0617, 0.6778, 0.0288], ["F", "2a", 0.1028, 0.2722, 0.7074], ["F", "2a", 0.2636, 1.0009, 0.4834], ["F", "2a", 0.3536, 0.019, 0.9637], ["F", "2a", 0.4579, 0.7449, 0.2696], ["F", "2a", 0.4552, 0.2734, 0.2564]], "relaxed_in": "r²SCAN", "starting_structure": "a calculated one from the Materials Project"}, "values": {"largest_r_pm_per_V": 0.51, "largest_n3r_pm_per_V": 1.68, "largest_n3r_over_the_permittivity_along_the_field_pm_per_V": 0.2, "of_the_largest_r": {"light_polarised": "at θ = 58° from z and φ = 71° from x", "field": "at θ = 69° from z and φ = 79° from x", "electrons_part_pm_per_V": -0.02, "ions_part_pm_per_V": 0.53, "clamped_permittivity_along_the_field": 8.27, "vibrations_that_give_most": [{"frequency_cm-1": 182, "part_pm_per_V": 0.25, "kinetic_energy": "74% on F and 26% on La"}]}, "of_the_largest_n3r_over_the_permittivity": {"light_polarised": "at θ = 55° from z and φ = 69° from x", "field": "at θ = 62° from z and φ = 74° from x", "refractive_index": 1.488, "r_pm_per_V": 0.5, "electrons_part_pm_per_V": 0.0, "ions_part_pm_per_V": 0.51, "clamped_permittivity_along_the_field": 8.12, "vibrations_that_give_most": [{"frequency_cm-1": 182, "part_pm_per_V": 0.23, "kinetic_energy": "74% on F and 26% on La"}]}, "r_pm_per_V": {"r22": -0.49, "r32": -0.31, "r52": -0.22, "r43": -0.2, "r61": -0.14, "r63": -0.04, "r41": -0.03, "r12": -0.02}, "electrons_parts_pm_per_V": {"r22": 0.1, "r32": -0.01, "r52": -0.04, "r43": -0.01, "r61": -0.04, "r63": -0.04}, "ions_parts_pm_per_V": {"r22": -0.58, "r32": -0.3, "r52": -0.18, "r43": -0.19, "r61": -0.1, "r63": 0.01}, "refractive_indices_for_light_polarised": {"at θ = 78° from z and φ = 0° from x": 1.485, "along b": 1.486, "along c": 1.494}}, "ground_state": {"method": "r²SCAN", "program": "dft", "energy_above_hull_meV_per_atom": 33, "magnetic_order": "none"}, "notes_on_the_results": {"notes": ["The electrons' response keeps r²SCAN's own gap, which is about 7.0 eV on its k-mesh, though a mesh can miss the band edges. The cell is clamped, as above its acoustic resonances, so the part that a piezoelectric strain adds is left out.", "With the force constants stiffer by an assumed error of 0.06 eV/Å², the largest r would be about 0.48 pm/V. With them as much softer, it could change far more.", "The product n³r is largest for about the same light and field as r.", "With the force constants stiffer by an assumed error of 0.06 eV/Å², the r in the largest n³r over the permittivity would be about 0.48 pm/V. With them as much softer, it could change far more."]}, "run_times": {"this_property": ["r²SCAN DFPT Raman tensors and χ⁽²⁾ with their ground state (18 atoms, 18 k-points, further k-points of its own for the field's response): 34 s on 16 vCPUs (AMD EPYC).", "r²SCAN DFPT Γ-point phonons, permittivity and Born charges with their ground state (18 atoms, 36 k-points, further k-points of its own for the field's response): 41 s on 16 vCPUs (AMD EPYC).", "Together these used 20 vCPU-minutes."]}}